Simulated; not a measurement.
{"fragment": "CH3O", "formula": "CH3O", "face": "C54-TiSi₂(131)", "about": "Part of a network of reactions for the thermal atomic layer deposition of TiSi2 on itself. The slab was cut from the crystal at rev-vdW-DF2's lattice (a = 4.805, b = 8.267, c = 8.541 Å), and is 7.5 Å thick, with its lowest 50% of atoms held and Si and Ti outermost. In rev-vdW-DF2 its surface energy is 10% above that of the lowest face that was tried, (111), at chemical potentials midway between those of the film's equilibria with its two neighbouring solids. In rev-vdW-DF2's tests of this slab with Cl, CO and an adatom, a finer k-mesh than the energies' moved an energy of adsorption by up to 0.01 eV (0.8%), a wider cell (where the site was the same) by 0.008 eV (0.5%), and more held layers by 0.01 eV (0.7%), where the percentages are of those energies' mean size. By rev-vdW-DF2's static energies this ending would take up more Si even at the film's Si-poor limit, so a lone fragment here binds to a face that would probably be partly covered. The film is taken to be this form of the crystal, though it may grow in another, or be amorphous.", "method": "Plane-wave PAW DFT. rev-vdW-DF2 made the structures and vibrations, from starts that learned potentials proposed, and r²SCAN+rVV10, optB88-vdW and RPBE are single points on those structures. optB88-vdW is close kin to rev-vdW-DF2, so their agreement shows little, and RPBE has no dispersion, so it binds large fragments too weakly. A star marks what is adsorbed. Each fragment is alone in its cell on a clean face, where a film that grows is crowded and rough. Energies are electronic, with no zero-point energy unless they say so. The slab is Ti24Si48, with its lowest 36 atoms held, in a cell of 1.11 nm² by 25 Å, with a dipole correction. Its k-mesh is 2×2 shifted for structures and 3×3 shifted for energies, which are extrapolated from a Gaussian smearing of 0.2 eV. Each energy had a search for lower electronic states. rev-vdW-DF2's also tested for a magnet, and the other methods have spin only where it found one. Free molecules and solids were relaxed in rev-vdW-DF2 too, in cells and meshes of their own, and each method has one cutoff for them and the slab. Atoms count as bonded within 1.22 times the sum of their covalent radii plus 0.1 Å, and hollows of different stacking aren't told apart. Wavenumbers are with the slab held still, so by the reduced mass the stretch of a bond to one of its atoms is too low, by up to about half where that atom is much the lighter.", "search": "The learned potential PET-MAD relaxed 40 starts, which were made by docking it at random sites. It then tried 16 changes to the lowest. Another learned potential relaxed 96 more starts. DFT relaxed 5 of the proposed structures.", "known_errors": ["Against 9 binding energies of H, O and small molecules on Ru, Rh and Ir, derived from measurements, the mean absolute error was 0.33 eV (29% of the mean size) in rev-vdW-DF2, 0.49 (43%) in r²SCAN+rVV10, 0.33 (29%) in optB88-vdW and 0.29 (25%) in RPBE. In rev-vdW-DF2, all of them were too strong. RPBE's error is mostly that of NH₃ and two alkanes, which it binds too weakly or not at all. In rev-vdW-DF2, 7 differences between them of over 0.2 eV (0.61 on average) were 25% off, and 100% had the right sign. So rev-vdW-DF2 missed our pass mark (0.2 eV and 25%, with differences under 50% off and 85% right in sign). Trends between faces are barely tested. No measured case had a halogen, a precursor or a large ligand, or was on Mo or a compound.", "A random 75 early fragments were searched again, about three times as hard and from another seed. In rev-vdW-DF2 that found a state over 0.1 eV lower (3% of a mean formation energy) in 6 of them, by at most 0.8 eV. The larger ones among them had had about 50 to 65 starts on PET-MAD, where later ones have 112."], "formation_energy_eV": {"reaction": "CH4(g) + H2O(g) → CH3O* + 1.5 H2(g)", "rev-vdW-DF2": -0.66, "r²SCAN+rVV10": -0.57, "optB88-vdW": -0.78, "RPBE": -0.09, "range": "0.69 eV, 131% of their mean size (0.21 eV without RPBE)", "signs": "agree"}, "in_rev-vdW-DF2": {"bonded": "O to 1 Ti", "bonds_to_the_slab_Å": {"O5–Ti(s)": [1.78]}, "own_bonds_Å": {"C1–H2": 1.1, "C1–H3": 1.1, "C1–H4": 1.1, "C1–O5": 1.4}, "bader_charge_e": -0.51, "bader_charges_e": {"C1": 0.54, "H2": 0.02, "H3": 0.02, "H4": 0.02, "O5": -1.11}, "work_function_eV": {"clean": 4.38, "with_it": 4.21}, "d_band_centre_of_the_bonded_atoms_when_clean_eV": 0.95, "largest_move_of_a_slab_atom_Å": 0.19, "wavenumbers_cm-1": "12i 28 48 190 199 436 1127 1129 1137 1416 1430 1431 2900 2964 2969", "poses_and_their_eV_above_it_on_the_structures_mesh": [["O to 1 Ti", 0.0], ["O to 2 Ti", 0.4]], "structure_Å": "C1 0.00 0.00 3.21; H2 0.31 1.06 3.23; H3 -0.99 -0.09 3.68; H4 0.72 -0.60 3.78; O5 -0.05 -0.46 1.89; Ti(s) -0.09 -0.65 0.11"}, "run_times": ["a search for a fragment's poses with the learned potential PET-MAD (77 atoms): 218 s on 16 vCPUs (Intel Xeon).", "relaxations with a learned potential, and not DFT (77 atoms): 6 s on one shared H100.", "rev-vdW-DF2 relaxation of a slab, 6 runs (72 to 77 atoms): 31 to 306 s each on 16 vCPUs (AMD EPYC, Intel Xeon).", "rev-vdW-DF2 single point on a slab, with a search for lower electronic states, 3 runs (72 to 77 atoms): 14 to 344 s each on 16 vCPUs (AMD EPYC, Intel Xeon).", "r²SCAN+rVV10 single point on a slab, with a search for lower electronic states, 2 runs (72 to 77 atoms): 104 to 475 s each on 16 vCPUs (AMD EPYC, Intel Xeon).", "optB88-vdW single point on a slab, with a search for lower electronic states, 2 runs (72 to 77 atoms): 31 to 36 s each on 16 vCPUs (AMD EPYC).", "RPBE single point on a slab, with a search for lower electronic states, 2 runs (72 to 77 atoms): 40 to 51 s each on 16 vCPUs (Intel Xeon).", "rev-vdW-DF2 force constants of an adsorbate by finite differences in the DFT code (77 atoms): 456 s on 16 vCPUs (AMD EPYC)."]}